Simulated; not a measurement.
{"formula": "Zr4CuSi", "space_group": "P4/mcc", "property": "relaxed structure and formation energy", "method": {"name": "r²SCAN", "program": "dft", "known_error": "On alloys and other crystals with few anions or none in our tests, it missed measured formation enthalpies by 0.05 eV per atom and volumes by 1.5% on average. Its competing phases and elements may have used any of our builds. Put on one zero, their energies agreed within 0.13 meV per atom in nine of ten, but about one magnetic run in fifty ended in another state."}, "notes": ["A learned potential took the relaxation's first steps, and DFT finished it. No distortion of lower symmetry was looked for, except any that an order of spins or orbitals brings, so the crystal may be unstable against one.", "The hull is built from a list of measured and predicted phases of these elements, in the same method. Most of those were relaxed by a learned potential and then loosely by DFT, which in a few left the potential's cell as it was.", "In our tests the cohesive energies of 22 transition metals missed by 0.4 eV per atom on average, and a compound carries its elements' errors in proportion.", "The states at the Fermi level are averaged over about 0.1 eV.", "The formation energy is relative to ω-Zr (lower in r²SCAN than its usual form), fcc Cu and diamond Si.", "Our list of phases has no other structure of this formula, so none was compared."], "caution": "Some of these results are doubtful; see the notes after them.", "values": {"formation_energy_eV_per_atom": -0.44, "energy_above_hull_meV_per_atom": 38, "cohesive_energy_eV_per_atom": 5.66, "band_gap_eV": 0.0, "states_at_fermi_level_per_eV_per_atom": 1.0, "unenhanced_sommerfeld_coefficient_mJ_per_K2_per_mol_of_atoms": 2.36, "density_g_per_cm3": 6.55, "volume_Å3_per_atom": 19.29, "magnetic_order": "ferromagnetic", "kind_of_order_is_decided_in_this_method": false, "net_moment_μB_per_formula_unit": 0.65, "dimensions_of_bonding": 3, "is_polar": false, "nearest_neighbours_Å": {"Cu–Cu": 2.62, "Si–Si": 2.62, "Zr–Si": 2.82}, "neighbours": {"Zr": "2 Si at 2.82 Å, 2 Cu at 2.84 Å and 11 Zr at 2.93 to 3.56 Å", "Cu": "2 Cu at 2.62 Å and 8 Zr at 2.84 Å", "Si": "2 Si at 2.62 Å and 8 Zr at 2.82 Å"}, "lowest_mixture_of_other_formulas": [{"formula": "Zr2Cu", "space_group": "I4/mmm", "share_of_atoms": 0.5, "formation_energy_eV_per_atom": -0.128, "structure_is_from": "the Materials Project"}, {"formula": "Zr2Si", "space_group": "I4/mcm", "share_of_atoms": 0.5, "formation_energy_eV_per_atom": -0.827, "structure_is_from": "the Materials Project"}], "energy_above_that_mixture_meV_per_atom": 38}, "structure": {"cell": {"a": 6.642, "c": 5.246}, "sites": [["Zr", "8m", 0.1569, 0.3455, 0], ["Cu", "2a", 0, 0, 0.25], ["Si", "2c", 0.5, 0.5, 0.25]], "relaxed_in": "r²SCAN", "before_relaxation": {"source": "a calculated one from the Alexandria database", "space_group": "P4/mcc", "cell": {"a": 6.684, "c": 5.23}, "sites": [["Zr", "8m", 0.1572, 0.3461, 0], ["Cu", "2a", 0, 0, 0.25], ["Si", "2c", 0.5, 0.5, 0.25]]}}, "notes_on_the_results": {"notes": ["The relaxed crystal is itself among the listed phases, one from Alexandria.", "The magnetic order is undecided, since the lowest states are too close to rank with confidence. DFT often gives a metal weak moments that the real one lacks, so this one's may not be real."]}, "run_times": {"relaxation_and_ground_state": ["The learned potential PET-MAD, first guess at the structure, which DFT may not use (12 atoms): 10 s on 4 vCPUs (AMD EPYC).", "r²SCAN single point, 9 runs (12 atoms): from 11 s (144 k-points, light settings) to 58 s (144 k-points, spin-polarised, light settings) on 4 vCPUs (AMD EPYC), summing to 4.1 min.", "r²SCAN single point, 2 runs (spin-polarised): 13 s (24 atoms, 72 k-points, light settings) and 17 s (12 atoms, 384 k-points) on 16 vCPUs (AMD EPYC).", "r²SCAN relaxation (12 atoms, 160 k-points, 5 steps): 11 s on 16 vCPUs (AMD EPYC).", "r²SCAN single point with band energies (12 atoms, 384 k-points, bands at 118 k-points, spin-polarised): 26 s on 16 vCPUs (AMD EPYC).", "Together these used 35 vCPU-minutes."]}}